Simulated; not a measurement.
{"formula": "WIrZn", "space_group": "P4/nmm", "property": "orbital make-up of the electronic states", "method": {"name": "r²SCAN, with Löwdin's projections of the states", "program": "our DFT code", "known_error": "In our tests on 61 crystals, our DFT code and VASP agreed within 0.05 eV on a centre and 1 point on a share nine times in ten, but another choice of orbitals often changes a share by 10 to 60% of itself, and typically moves a centre by 0.1 eV, or by 0.3 for an early metal's d and 0.7 for a metal's p."}, "notes": ["Our DFT code projects the states on free atoms' orbitals, made orthogonal by Löwdin's method, and our own script averages over energy, so counts and shares are approximate.", "A shell's centre is the mean energy of the middle 80% of its filled states, over all its element's atoms, and its marks are the means around their 10% and 90% points. Its count includes its share of the bonds, so a formally empty shell has one too.", "In our tests against measurement (in arXiv:1505.05245 and arXiv:2007.11150), r²SCAN put the d states of Zn and Cd 1.6 to 3.2 eV too high.", "Energies are from the Fermi level, and states are counted down to −12 eV, or −17 for W 5d and Zn 3d. A shell may have gaps between its marks, so its centre is a mean and needn't be a level. Weight in a distant band can pull a mark far out, and the centre too.", "Densities of states are of both spins, and are converged to about 5%, except beside narrow peaks and in dips. Those at the Fermi level are averaged over about 0.1 eV, so beside a steep edge they take in its tail.", "The rest of the states lies in shells that aren't named, such as most elements' outer s, or in no orbital, as between the atoms. Most metals' empty p shells aren't projected on, so their neighbours' counts and shares take in part of that weight.", "These states are calculated without spin–orbit coupling, which would split Ir 5d and W 5d."], "values": {"filled_shells": {"W 5d": {"electrons_per_atom": 4.9, "centre_eV": -2.83, "lower_mark_eV": -5.6, "upper_mark_eV": -0.6}, "Ir 5d": {"electrons_per_atom": 8.1, "centre_eV": -3.26, "lower_mark_eV": -5.9, "upper_mark_eV": -1.0}, "Zn 3d": {"electrons_per_atom": 10.0, "centre_eV": -7.62, "lower_mark_eV": -8.2, "upper_mark_eV": -6.8}}, "states_at_the_fermi_level_per_eV_per_atom": 0.31, "mean_states_per_eV_per_atom_in_ranges_from_the_fermi_level": {"−1.5 to 0 eV": 0.74, "−0.3 to 0 eV": 0.42, "0 to 0.3 eV": 0.25, "0 to 1.5 eV": 0.35}, "shares_at_the_fermi_level_percent": {"W 5d": 54, "Ir 5d": 26, "Zn 3d": 1, "the rest": 20}, "states_at_the_fermi_level_per_eV_per_atom_of_its_element": {"W 5d": 0.49, "Ir 5d": 0.24, "Zn 3d": 0.005}}, "structure": {"origin_choice": 2, "cell": {"a": 2.814, "c": 11.009}, "sites": [["W", "2c", 0.25, 0.25, 0.0978], ["Ir", "2c", 0.25, 0.25, 0.7385], ["Zn", "2c", 0.25, 0.25, 0.419]], "relaxed_in": "r²SCAN", "starting_structure": "a calculated one from the Alexandria database"}, "ground_state": {"method": "r²SCAN", "program": "our DFT code", "energy_above_hull_meV_per_atom": 47, "magnetic_order": "none"}, "notes_on_the_results": {"notes": ["Within 1.5 eV of the Fermi level the density of states, per eV and atom and averaged over about 0.1 eV, is highest (0.97) at −1.35 eV. Within 1.5 eV of the Fermi level it is lowest (0.16) at +0.60 eV."]}, "run_times": {"this_property": ["Our DFT code, r²SCAN single point with density of states (6 atoms, 676 k-points, 3,174-point k-mesh for the density of states): 34 s on 4 vCPUs (AMD EPYC)."]}}